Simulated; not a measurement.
{"formula": "PdCrSnO6", "space_group": "P4_2nm", "property": "Mössbauer parameters", "of": {"nucleus": "119Sn"}, "method": {"name": "r²SCAN", "program": "dft", "known_error": "In our tests its isomer shifts missed 27 measured ones by 0.12 mm/s on average, and its splittings were typically a quarter off, and too large for tin(II)."}, "notes": ["The parameters are for atoms at rest. Velocities are for the γ ray of 23.87 keV. The splitting has the sign of eQVzz, for the excited level's tabulated quadrupole moment Q of −132 mb (Stone, IAEA, INDC(NDS)-0833, 2021).", "The hyperfine field rests on the calculated magnetic order, leaves out its orbital and dipolar parts, and isn't given as a value. At Sb in Pd₂MnSb it was 15% too large (Phys. Rev. C 13, OSTI 7362589).", "The isomer shift is against CaSnO₃ or SnO₂, from the density at the nucleus by a straight line that is fitted to the measured shifts of 27 sites. How well it ranks similar crystals hasn't been tested.", "Spin–orbit coupling is left out, which can move the gradients at and beside Sn. In our tests it moved some heavy elements' by next to nothing, and Bi's in Bi₂Se₃ by over half.", "The gradients are those of the magnetic state, whose order, uneven filling of the orbitals or slight distortion can give a site a gradient or an asymmetry that the structure's symmetry forbids.", "The remaining notes are on the crystal's structure and ground state.", "r²SCAN can choose the wrong magnetic order, or give one to a crystal that really has none."], "caution": "The crystal's structure or ground state is in some doubt; see the notes after the results.", "structure": {"cell": {"a": 4.562, "c": 9.26}, "sites": [["Pd", "2a", 0, 0, 0], ["Cr", "2a", 0, 0, 0.3348], ["Sn", "2a", 0, 0, 0.6662], ["O", "4c", 0.185, 0.185, 0.1728], ["O", "4c", 0.1931, 0.1931, 0.4927], ["O", "4c", 0.2049, 0.2049, 0.8359]], "relaxed_in": "r²SCAN", "starting_structure": "a calculated one from the Alexandria database"}, "values": {"sites": {"Sn": {"isomer_shift_mm_per_s": 0.15, "quadrupole_splitting_mm_per_s": -0.54, "Vzz_1e21_V_per_m2": 6.26, "asymmetry": 0.51, "Vzz_axis": "at right angles to c", "contact_hyperfine_field_T": null}}}, "ground_state": {"method": "r²SCAN", "program": "dft", "energy_above_hull_meV_per_atom": 69, "magnetic_order": "antiferromagnetic"}, "notes_on_the_results": {"notes": ["At Sn the calculation gives a contact hyperfine field of size 9.4 T.", "By Löwdin's projections, Sn's valence shell holds 0.82 s and 1.46 p electrons, of which the p orbital along the axis of Vzz holds 0.47 electrons, and the two across it 0.49 each on average. These counts move charge from anions to cations, so they compare only between sites with like neighbours, and to about 0.03 electron. In our tests an imbalance of under 0.2 electron followed the gradient poorly. In a few test crystals an s electron was worth about +3.6 mm/s of shift, and a p electron −0.4.", "The remaining notes are on the crystal's structure and ground state.", "Without a U, the gap in r²SCAN of a compound with moments on an open d shell can be several times too narrow."]}, "run_times": {"this_property": ["r²SCAN single point with electric field gradients (36 atoms, 100 k-points, spin-polarised): 30 s on 16 vCPUs (AMD EPYC).", "r²SCAN single point (36 atoms, 100 k-points, spin-polarised): 43 s on 16 vCPUs (AMD EPYC).", "Together these used 19 vCPU-minutes."]}}